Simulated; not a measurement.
{"formula": "Zr3Co", "space_group": "I-42m", "property": "magnetic ground state among collinear orders", "method": {"name": "r²SCAN", "program": "dft", "known_error": "On metals of V to Ni other than oxides and halides in our tests, it told rightly whether a magnet has a net moment or is an antiferromagnet in 82 of 96, made strong magnets' net moments 14% too large on average, and gave moments to 13 of 22 that have no magnetic order. Its competing phases and elements may have used any of our builds. Put on one zero, their energies agreed within 0.13 meV per atom in nine of ten, but about one magnetic run in fifty ended in another state."}, "notes": ["The moments are spins alone, and a site's is that within a sphere whose radius is about 0.4 of its atom's shortest bond.", "A label such as Zr2 counts that element's sites, in the structure's order.", "r²SCAN puts the magnetic metals Cr, Fe and Co too low in energy beside many of their compounds, so one that has been made can seem unstable, most of all where that element is among its competing phases.", "Plain r²SCAN's moments in the antiferromagnetic metals that we tested were about right where the measured ones are large, but 1 to 2 μB too high where those are about 2 μB or less. Plain r²SCAN also gives moments, small or large, to many metals that have no magnetic order."], "caution": "Some of these results are doubtful; see the notes after them.", "values": {"magnetic_order": "antiferromagnetic", "kind_of_order_is_decided_in_this_method": false, "net_moment_μB_per_formula_unit": 0.0, "site_moments_μB": {"Zr2": [0.09, -0.09], "Zr3": [0.07, -0.07, 0.0], "Co": [0.49, -0.49]}, "list_of_orders": [{"order": "the ground state's order (spins opposed in half of the Co–Co pairs at 4.17 Å, all at 4.31 Å and none at 4.36 Å)", "energy_meV_per_magnetic_atom": -1.1}, {"order": "spins opposed in all of the Co–Co pairs at 4.17 Å, none at 4.31 Å and none at 4.36 Å", "energy_meV_per_magnetic_atom": -0.4}, {"order": "spins opposed in all of the Co–Co pairs at 4.17 Å, none at 4.31 Å and all at 4.36 Å", "energy_meV_per_magnetic_atom": -0.3}, {"order": "spins opposed in half of the Co–Co pairs at 4.17 Å, half at 4.31 Å and half at 4.36 Å", "energy_meV_per_magnetic_atom": 0.0}, {"order": "parallel spins (0.3 μB on Co)", "energy_meV_per_magnetic_atom": 0}]}, "structure": {"cell": {"a": 10.496, "c": 5.675}, "sites": [["Zr", "8f", 0.3582, 0, 0], ["Zr", "8i", 0.0975, 0.0975, 0.2474], ["Zr", "8i", 0.2017, 0.2017, 0.7368], ["Co", "8g", 0.2939, 0, 0.5]], "relaxed_in": "r²SCAN", "starting_structure": "a calculated one from the Alexandria database"}, "ground_state": {"method": "r²SCAN", "program": "dft", "energy_above_hull_meV_per_atom": 70}, "notes_on_the_results": {"notes": ["By their coarse meshes of k-points, the list's energies can be several meV off.", "Another structure of this formula, a measured one (COD 1524752) in space group Cmcm, lies 46 meV per atom below the crystal.", "The magnetic order is undecided, since the lowest states are too close to rank with confidence. One of them has a net moment of 0.4 μB per formula unit, and the values are for another. Spins are opposed in half of the Co–Co pairs at 4.17 Å and in all at 4.33 Å. The spins form (110) layers 3.1 to 4.4 Å apart, two up and two down. DFT often gives a metal weak moments that the real one lacks, so this one's may not be real.", "This is the lowest state found from 12 collinear starts. The list's distances and energies, per Co, are from rougher runs with fewer k-points, on the structure relaxed from parallel spins. With the two compared states relaxed and with the full k-points, this state lies 2.8 meV per Co below parallel spins. The list leaves out further states, from +6.9 up.", "In its magnetic order, a distortion strains the crystal by up to 1.9% and shifts atoms by up to 0.03 Å, which is averaged out in the structure that is given."]}}